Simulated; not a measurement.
{"material": "amorphous Hf₅₁La₂₄Nb₂₀Zr₅ oxide", "family": "amorphous high-κ oxides", "design": {"base": "Hf", "second": "La", "second_percent": 24, "third": "Zr", "third_percent": 5, "fourth": "Nb", "fourth_percent": 20, "nitrogen": 0}, "nominal_atomic_percent": {"Hf": 17.11, "La": 8.05, "Nb": 6.71, "O": 66.44, "Zr": 1.68}, "method": "One cell of this glass, which learned potentials quenched from the melt and DFT then relaxed. One cell's values scatter about the glass's. Springs kept the hot anions from pairing. So fast a quench leaves more disorder than a real glass has, and the composition may really crystallise or unmix. VASP then calculated the cells in r²SCAN+rVV10 at one k-point, without spin. A cell counts as relaxed if no force is over 0.15 eV/Å. A learned potential proposes how the ions follow a strain or a field, and directions in which it slides are pinned. That can leave one cell's modulus a fifth too high. The moduli are Voigt's averages, an upper bound. Neighbours are counted within 1.32 times the cation's usual distance to its three nearest anions, and their means are over the cations. The mean bond length averages each kind of bond's median. The formation energy is from the elements' crystals and molecules, whose runs had their own cutoff and k-meshes, with no correction. The electrons' responses are plain r²SCAN's. The spectrum is of independent electrons on a finer mesh, with the empty bands raised by HSE06's shift. Tauc's line is fitted where α is 30,000 to 200,000 per cm, and no gap is given where it ends well below the cells' lowest transitions. The index is at 633 nm, from ε∞ in a finite field, with that spectrum's dispersion.", "check_against_measurements": {"summary": "Against measurements on dense films and bulk glasses of oxides and oxynitrides, this method's mean error, and its root-mean-square error in a change, were: density 1% low and 5% (45 cases); Young's modulus 18% low and 21% (29 cases); index 1% high and 3% (34 cases); dielectric constant κ 3% low and 37% (76 cases); Tauc gap 13% low and 23% (31 cases, and 1 with no value). Over amorphous materials of all sorts, they were 1% high and 2% for 50 bond lengths, and 1% high and 13% for 53 coordination numbers. No formation energy or thermal conductivity was compared.", "properties": {"density": {"bar": "met", "least_change_taken_as_resolved": "12%"}, "Young's modulus": {"bar": "missed, with an error in a change of 21% (23% among films), against a bar of 11% and 64% for predicting no change", "least_change_taken_as_resolved": "26%"}, "refractive index": {"bar": "missed, with an error in a change of 4.1% among films, against a bar of 3.5% and 19% for predicting no change", "least_change_taken_as_resolved": "7%"}, "dielectric constant κ": {"bar": "missed, with an error in a change of 37% (45% among films), against a bar of 15% and 90% for predicting no change", "least_change_taken_as_resolved": "57%"}, "Tauc gap": {"bar": "missed, with an error in a change of 23%, against a bar of 9% and 39% for predicting no change", "least_change_taken_as_resolved": "26%"}, "mean bond length": {"bar": "missed, with an error in a change of 2.7% among films, against a bar of 2% and 22% for predicting no change", "least_change_taken_as_resolved": "4%"}, "mean coordination number": {"bar": "missed, with an error in a change of 13% (15% among films), against a bar of 10% and 69% for predicting no change", "least_change_taken_as_resolved": "17%"}}}, "atoms_in_the_cell": {"Hf": 17, "La": 8, "Nb": 8, "O": 68, "Zr": 1}, "density_g_per_cm3": 6.723, "youngs_modulus_gpa": 75.058, "mean_coordination": 6.029, "mean_bond_length_angstrom": 2.18, "formation_energy_ev_per_atom": -3.489, "static_dielectric_constant": 16.848, "refractive_index": 2.026, "tauc_gap_ev": 4.709, "bulk_modulus_gpa": 69.597, "shear_modulus_gpa": 28.425, "electronic_dielectric_constant": 3.966, "hse06_gap_between_levels_at_gamma_ev": 4.697, "failures": [], "structure_from_the_learned_potential": {"cubic_cell_side_angstrom": 11.468, "positions_angstrom": {"Hf": [[11.092, 11.225, 7.446], [10.508, 1.97, 4.921], [2.68, 9.617, 7.616], [8.002, 11.0, 6.691], [5.94, 10.217, 9.658], [3.932, 1.566, 5.813], [2.095, 3.615, 0.695], [2.356, 6.148, 8.102], [1.286, 7.76, 10.727], [0.297, 10.701, 10.455], [8.22, 4.637, 8.722], [2.101, 3.924, 4.081], [10.941, 8.688, 5.297], [11.0, 5.147, 10.087], [8.839, 4.422, 3.673], [3.714, 1.568, 2.456], [10.591, 5.136, 6.293]], "La": [[5.924, 4.597, 5.745], [0.268, 6.688, 2.423], [1.393, 2.837, 8.06], [8.979, 0.964, 9.756], [1.905, 10.651, 3.982], [5.022, 3.024, 9.362], [9.084, 8.052, 8.049], [5.326, 9.148, 5.796]], "Nb": [[7.93, 3.712, 0.217], [7.831, 7.676, 3.303], [6.919, 0.859, 1.073], [6.871, 1.423, 4.509], [10.6, 1.404, 1.745], [3.962, 6.518, 0.25], [3.76, 7.031, 3.753], [3.677, 11.431, 11.422]], "O": [[3.385, 10.949, 6.013], [3.326, 4.505, 8.51], [0.665, 2.154, 1.212], [0.62, 6.629, 9.11], [5.01, 1.185, 3.927], [11.364, 6.45, 0.107], [9.349, 3.592, 5.525], [0.661, 8.663, 3.744], [1.522, 9.333, 9.227], [7.095, 5.102, 10.622], [10.849, 7.186, 6.487], [3.551, 8.837, 3.961], [3.435, 1.856, 7.716], [7.489, 5.987, 4.07], [3.76, 4.725, 11.426], [2.483, 1.619, 4.165], [6.429, 11.172, 5.491], [4.441, 9.775, 11.09], [9.776, 9.97, 6.369], [1.095, 4.571, 2.187], [2.347, 7.279, 1.006], [2.121, 0.064, 10.502], [2.972, 7.787, 7.05], [0.174, 0.893, 9.021], [0.457, 9.218, 0.265], [4.869, 6.679, 5.168], [3.322, 3.522, 2.49], [9.305, 8.455, 4.086], [9.935, 2.793, 3.022], [9.068, 6.351, 9.747], [0.901, 9.853, 6.404], [6.323, 2.657, 0.554], [0.364, 1.148, 6.197], [7.351, 11.114, 11.233], [0.39, 3.526, 5.048], [1.096, 3.937, 10.384], [2.732, 11.36, 1.865], [11.08, 0.528, 3.357], [7.107, 3.249, 4.003], [10.494, 0.177, 0.271], [10.304, 5.701, 4.163], [5.887, 2.182, 6.115], [3.361, 2.05, 0.392], [5.625, 7.223, 11.343], [3.64, 3.638, 5.389], [7.21, 11.301, 8.505], [5.151, 0.409, 1.441], [7.595, 2.801, 9.575], [4.621, 9.743, 8.221], [2.209, 6.016, 4.093], [9.407, 0.84, 7.493], [4.98, 0.623, 10.126], [8.67, 5.781, 7.072], [7.48, 0.544, 2.805], [8.732, 1.909, 0.805], [8.368, 4.739, 1.679], [7.353, 8.636, 9.822], [7.373, 9.05, 6.877], [6.357, 4.507, 7.958], [10.321, 10.094, 9.113], [4.565, 6.443, 2.194], [1.09, 5.052, 7.009], [10.338, 4.228, 8.254], [8.222, 7.632, 1.442], [6.411, 8.676, 3.672], [9.598, 3.871, 10.774], [8.638, 0.961, 5.112], [3.096, 7.008, 10.0]], "Zr": [[7.572, 7.132, 11.081]]}}, "structure_relaxed_by_dft": {"cubic_cell_side_angstrom": 11.444, "positions_angstrom": {"Hf": [[11.071, 11.216, 7.433], [10.47, 1.973, 4.92], [2.669, 9.637, 7.607], [7.978, 11.012, 6.693], [5.942, 10.19, 9.639], [3.945, 1.593, 5.799], [2.078, 3.605, 0.687], [2.378, 6.166, 8.05], [1.294, 7.714, 10.693], [0.286, 10.639, 10.44], [8.216, 4.61, 8.702], [2.087, 3.921, 4.066], [10.899, 8.683, 5.298], [10.975, 5.117, 10.053], [8.821, 4.422, 3.636], [3.691, 1.565, 2.442], [10.576, 5.145, 6.249]], "La": [[5.964, 4.616, 5.759], [0.268, 6.706, 2.401], [1.39, 2.872, 7.989], [8.981, 0.97, 9.755], [1.889, 10.64, 4.003], [4.989, 3.02, 9.382], [9.037, 8.04, 8.027], [5.291, 9.152, 5.795]], "Nb": [[7.887, 3.69, 0.199], [7.8, 7.678, 3.307], [6.909, 0.831, 1.067], [6.856, 1.433, 4.487], [10.569, 1.364, 1.765], [3.979, 6.493, 0.247], [3.769, 7.02, 3.748], [3.685, 11.36, 11.429]], "O": [[3.377, 10.94, 5.99], [3.303, 4.504, 8.468], [0.654, 2.139, 1.248], [0.645, 6.573, 9.078], [5.0, 1.211, 3.909], [11.363, 6.391, 0.1], [9.309, 3.609, 5.496], [0.63, 8.661, 3.735], [1.5, 9.277, 9.201], [7.09, 5.103, 10.588], [10.801, 7.182, 6.491], [3.519, 8.823, 3.936], [3.429, 1.845, 7.702], [7.475, 5.974, 4.057], [3.745, 4.697, 11.379], [2.464, 1.64, 4.148], [6.39, 11.191, 5.505], [4.486, 9.716, 11.093], [9.745, 9.973, 6.362], [1.08, 4.552, 2.191], [2.361, 7.264, 0.993], [2.134, 11.409, 10.499], [2.994, 7.823, 7.014], [0.212, 0.866, 9.017], [0.394, 9.134, 0.259], [4.869, 6.674, 5.179], [3.314, 3.522, 2.473], [9.252, 8.465, 4.119], [9.907, 2.771, 3.014], [9.081, 6.328, 9.719], [0.895, 9.836, 6.39], [6.298, 2.645, 0.578], [0.374, 1.154, 6.179], [7.356, 11.051, 11.215], [0.371, 3.534, 5.06], [1.081, 3.883, 10.344], [2.723, 11.313, 1.869], [11.047, 0.504, 3.389], [7.096, 3.255, 3.976], [10.471, 0.155, 0.28], [10.284, 5.716, 4.13], [5.89, 2.21, 6.106], [3.324, 2.021, 0.38], [5.648, 7.182, 11.338], [3.63, 3.643, 5.384], [7.208, 11.303, 8.511], [5.141, 0.402, 1.454], [7.532, 2.779, 9.591], [4.611, 9.756, 8.201], [2.214, 6.008, 4.075], [9.402, 0.881, 7.481], [4.988, 0.606, 10.136], [8.617, 5.758, 7.049], [7.483, 0.545, 2.803], [8.71, 1.896, 0.799], [8.394, 4.738, 1.637], [7.336, 8.595, 9.788], [7.335, 9.06, 6.866], [6.344, 4.486, 7.973], [10.276, 10.077, 9.089], [4.558, 6.398, 2.185], [1.11, 5.093, 6.937], [10.344, 4.224, 8.194], [8.232, 7.635, 1.459], [6.349, 8.652, 3.656], [9.548, 3.824, 10.669], [8.613, 0.976, 5.126], [3.117, 6.986, 9.957]], "Zr": [[7.597, 7.116, 11.072]]}}, "run_times": ["melt and quench on the learned potential PET-MAD-S 1.6 (with VASP's single points, to correct its pressure), 6 runs (98 to 102 atoms): 5,123 to 7,052 s each on 4 vCPUs (AMD EPYC).", "r²SCAN+rVV10 relaxation in VASP, 6 runs (98 to 102 atoms): 839 to 1,383 s each on 16 vCPUs (AMD EPYC, Intel Xeon).", "r²SCAN response to a field in VASP, 4 runs (98 to 102 atoms): 1,797 to 4,821 s each on 16 vCPUs (AMD EPYC, Intel Xeon).", "r²SCAN response to a field in VASP (again, by damped steps, as the Born charges had missed their sum rule) (98 atoms): 6,436 s on 16 vCPUs (AMD EPYC).", "r²SCAN+rVV10 force constants in VASP, 4 runs (98 to 102 atoms): 916 to 3,582 s each on 16 vCPUs (AMD EPYC, Intel Xeon).", "r²SCAN+rVV10 elastic constants in VASP, 5 runs (98 to 102 atoms): 1,879 to 3,783 s each on 16 vCPUs (AMD EPYC).", "HSE06 levels in VASP, 4 runs (98 to 102 atoms): 392 to 514 s each on 16 vCPUs (AMD EPYC, Intel Xeon).", "r²SCAN optical spectrum in VASP, 4 runs (98 to 102 atoms): 663 to 1,320 s each on 16 vCPUs (AMD EPYC, Intel Xeon).", "r²SCAN+rVV10 elastic constants in VASP, with no result: 2,139 s on 16 vCPUs (AMD EPYC)."]}